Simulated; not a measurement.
{"formula": "LaSb", "space_group": "Fm-3m", "property": "relaxed structure and ground state", "method": {"name": "PBE+D3", "program": "dft", "in_general": "The crystal is relaxed with density functional theory in a plane-wave PAW code, using PBE+D3, with spin. That is PBE, a GGA functional, with the D3(BJ) correction for dispersion forces. DFT starts from a learned potential's guess (PET-MAD or PET-OMat) where that lies near the starting structure, and from the starting structure too where the guess goes far. A few collinear magnetic orders are tried wherever a moment survives, and the relaxation keeps the starting symmetry unless such an order lowers it. All this is at 0 K, for perfectly ordered crystals, without zero-point energy, spin–orbit coupling or a Hubbard U."}, "structure": {"cell": {"a": 6.466}, "sites": [["La", "4a", 0, 0, 0], ["Sb", "4b", 0.5, 0.5, 0.5]], "relaxed_in": "PBE+D3", "starting_structure": "a measured one from the Crystallography Open Database", "before_relaxation": {"space_group": "Fm-3m", "cell": {"a": 6.49}, "sites": [["La", "4a", 0, 0, 0], ["Sb", "4b", 0.5, 0.5, 0.5]]}}, "values": {"volume_Å3_per_atom": 33.79, "density_g_per_cm3": 6.41, "formation_energy_eV_per_atom": -1.258, "band_gap_eV": 0.0, "magnetic_order": "none"}, "measured": ["Measured at an unlisted temperature: a = 6.490 Å (Abdusalyamova et al., Journal of the Less-Common Metals 166, 221, 1990; COD 1537613). The relaxed volume is 1.1% smaller."], "notes_on_the_results": {"notes": ["Relaxed LaSb: space group Fm-3m, 2 atoms in the primitive cell, 33.79 Å³ per atom, 6.41 g/cm³", "Neighbours: La has 6 Sb at 3.23 Å [octahedron]. Sb has 6 La at 3.23 Å [octahedron].", "Formation energy: −1.258 eV per atom, from double hcp La (space group P6_3/mmc) and rhombohedral Sb (space group R-3m).", "Magnetism: no moments. No lower state came from starting with parallel spins.", "Band gap (PBE+D3): none, as the valence and conduction bands overlap, by at least 0.47 eV. The density of states at the Fermi level, averaged over about 0.1 eV, is 0.13 per eV per atom."]}, "run_times": {"this_calculation": ["PBE+D3 single point, 4 runs (2 atoms): from 1 s (5×5×5 k-mesh, spin-polarised) to 3 s (9×9×9 k-mesh, spin-polarised, light settings) on 4 vCPUs (AMD EPYC), summing to 6 s.", "PBE+D3 relaxation, 2 runs (2 atoms): 5 s (15×15×15 k-mesh, 2 steps) and 6 s (11×11×11 k-mesh, 7 steps) on 4 vCPUs (AMD EPYC).", "PBE+D3 single point with band energies, 3 runs (2 atoms, 9×9×9 k-mesh): from 2 s (bands at 108 k-points) to 3 s (bands at 332 k-points) on 4 vCPUs (AMD EPYC), summing to 7 s.", "s-dftd3, D3 dispersion energies at several volumes (2 atoms): 1 s on 4 vCPUs (Intel Xeon).", "Together these used 1.7 vCPU-minutes."]}}